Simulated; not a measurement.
{"series": "Core levels after adsorption of compounds of Ru on fluorinated monoclinic HfO₂(001), with 7.6 bridging F per nm²", "what_changes": "the ligands", "about": "These values are gathered from the members' own records, and the series may have further members that aren't given here. A pair of members is compared in the methods that have both. The methods disagree on it if two put it in opposite orders, each by more than any stated margin, and it's otherwise too close to tell if one is within that margin. Signs are counted likewise. A percentage is null where the mean size is within the margin. Agreement between methods doesn't show that they're right.", "quantities": [{"quantity": "shift from the substrate's own line, of a surface atom that the species has changed, in eV", "methods_and_checks": ["Plane-wave PAW DFT in VASP 6.6.1, as the difference of total energies with and without a core hole, corrected on a surface for the hole's periodic images. Each functional takes the same structure, which r²SCAN+rVV10 in our DFT code relaxed, mostly from a learned potential's proposal. Each element's binding energies are tied to one measured line, so the functionals' agreement on their size shows little, and it's their changes between members that test them. The runs have a frozen core, and on our test molecules r²SCAN's 2p shifts of Al, Si, P and S were on average 6 to 7% larger than all-electron PySCF's, by up to 0.6 eV, and some metals' were off by as large a share or more. A small shift whose initial- and final-state parts nearly cancel can be off by a larger one. A member with unlike atoms of an element gives the sort that its note names. Unless the quantity names an element, that atom can be of another element from one member to the next, as the one that binds comes first. Outside metals each face has its own zero, its vacuum level, so a change of binding energy between faces includes that of their potentials, and spectra wouldn't show it as it stands. Members can differ in their site and coverage, and their own records have the known errors."], "members": [{"member": "RuO4", "note": "4f7/2 of surface Hf bonded to 4 O and 2 F, and to O of the species; its sort is unchecked against measurements", "r²SCAN": 0.14, "HSE06": 0.15, "PBEsol": 0.14}, {"member": "Ru(EtCp)2", "note": "4f7/2 of surface Hf bonded to 4 O and 2 F, and to C of the species; its own record has a doubt; its sort is unchecked against measurements. Its energy was slow to settle, probably as electrons drifted into a level that the hole pulls down, so every functional's value may include some or all of that transfer.", "HSE06": 0.07, "PBEsol": 0.02}]}]}